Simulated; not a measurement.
{"formula": "Na3SbO(PO4)2", "space_group": "P2_12_12_1", "property": "relaxed structure and formation energy", "method": {"name": "r²SCAN", "program": "dft", "known_error": "On oxides and halides in our tests, it missed measured formation enthalpies by 0.07 eV per atom and volumes by 1% on average. Its competing phases and elements may have used any of our builds. Put on one zero, their energies agreed within 0.13 meV per atom in nine of ten, but about one magnetic run in fifty ended in another state."}, "notes": ["A learned potential took the relaxation's first steps, and DFT finished it. No distortion of lower symmetry was looked for, except any that an order of spins or orbitals brings, so the crystal may be unstable against one.", "The values with spin–orbit coupling rest on a further run, with no atom moved. All the others leave it out.", "The hull is built from a list of measured and predicted phases of these elements, in the same method. Most of those were relaxed by a learned potential and then loosely by DFT, which in a few left the potential's cell as it was.", "A label such as Na1 counts that element's sites, in the structure's order.", "The formation energy is relative to bcc Na, rhombohedral Sb, black P (measured enthalpies usually start from red P or else from white P, which lies higher) and O₂ molecules.", "Our list of phases has no other structure of this formula, so none was compared.", "The gap in r²SCAN is typically 20 to 30% too narrow, by our tests."], "structure": {"cell": {"a": 6.991, "b": 9.287, "c": 12.363}, "sites": [["Na", "4a", 0.1243, 0.1073, 0.1549], ["Na", "4a", 0.1867, 0.2547, 0.7574], ["Na", "4a", 0.2436, 0.5852, 0.5142], ["Sb", "4a", 0.0238, 0.7464, 0.0038], ["P", "4a", 0.2251, 0.3745, 0.2979], ["P", "4a", 0.2342, 0.9695, 0.4209], ["O", "4a", 0.0448, 0.289, 0.3442], ["O", "4a", 0.0477, 0.0419, 0.4712], ["O", "4a", 0.0915, 0.696, 0.8531], ["O", "4a", 0.0951, 0.9533, 0.9855], ["O", "4a", 0.2068, 0.5303, 0.3304], ["O", "4a", 0.2226, 0.3045, 0.5558], ["O", "4a", 0.2393, 0.8155, 0.457], ["O", "4a", 0.2384, 0.3379, 0.1808], ["O", "4a", 0.2502, 0.0076, 0.8014]], "relaxed_in": "r²SCAN", "before_relaxation": {"source": "a calculated one from the Materials Project", "space_group": "P2_12_12_1", "cell": {"a": 6.98, "b": 9.249, "c": 12.311}, "sites": [["Na", "4a", 0.1224, 0.1078, 0.1565], ["Na", "4a", 0.1812, 0.2553, 0.759], ["Na", "4a", 0.244, 0.5843, 0.5133], ["Sb", "4a", 0.0223, 0.7462, 0.0046], ["P", "4a", 0.2272, 0.3743, 0.2971], ["P", "4a", 0.2363, 0.9688, 0.4209], ["O", "4a", 0.0468, 0.2882, 0.3428], ["O", "4a", 0.0492, 0.0408, 0.4708], ["O", "4a", 0.0903, 0.6958, 0.8533], ["O", "4a", 0.0943, 0.9541, 0.9867], ["O", "4a", 0.2075, 0.5304, 0.3294], ["O", "4a", 0.2235, 0.3055, 0.5563], ["O", "4a", 0.2415, 0.8142, 0.4561], ["O", "4a", 0.2424, 0.3374, 0.1799], ["O", "4a", 0.2467, 0.0072, 0.8013]]}}, "values": {"formation_energy_eV_per_atom": -2.229, "energy_above_hull_meV_per_atom": 0, "cohesive_energy_eV_per_atom": 4.77, "band_gap_eV": 3.7, "gap_is_direct": false, "least_direct_gap_eV": 3.74, "density_g_per_cm3": 3.28, "volume_Å3_per_atom": 13.38, "magnetic_order": "none", "formation_energy_with_spin_orbit_eV_per_atom": -2.226, "band_gap_with_spin_orbit_eV": 3.71, "least_direct_gap_with_spin_orbit_eV": 3.74, "dimensions_of_bonding": 3, "is_polar": false, "nearest_neighbours_Å": {"P–O": 1.49, "Sb–O": 1.94, "Na–O": 2.18}, "neighbours": {"Na1 and Na2": "6 O at 2.28 to 2.94 Å [more O from 3.18 Å]", "Na3": "6 O at 2.18 to 2.67 Å", "Sb": "6 O at 1.94 to 2.00 Å [SbO₆ octahedron, angles 85 to 96°]", "P1 and P2": "4 O at 1.49 to 1.60 Å", "O1 and O4": "1 P at 1.60 Å, 1 Sb at 1.98 to 2.00 Å (P–O–Sb 129 to 132°) and 2 Na at 2.54 to 2.94 Å", "O2 and O3": "1 P at 1.59 Å, 1 Sb at 1.98 to 1.99 Å (P–O–Sb 132 to 134°) and 1 Na at 2.44 Å", "O5": "1 P at 1.51 Å and 3 Na (1 at 2.31, 1 at 2.34 and 1 at 2.43 Å)", "O6": "2 Sb at 1.94 and 1.95 Å (128° apart) and 2 Na at 2.55 and 2.66 Å", "O7": "1 P at 1.50 Å and 3 Na (1 at 2.25, 1 at 2.60 and 1 at 2.72 Å)", "O8 and O9": "1 P at 1.49 to 1.50 Å and 2 Na at 2.18 to 2.40 Å"}, "shortest_distances_of_other_pairs_Å": {"Na–P": 2.95, "Na–Na": 3.32, "Na–Sb": 3.48, "Sb–Sb": 3.5}, "lowest_mixture_of_other_formulas": [{"formula": "Na3Sb3O6(PO4)2", "space_group": "P2_1/c", "share_of_atoms": 0.489, "formation_energy_eV_per_atom": -2.013, "structure_is_from": "the Materials Project"}, {"formula": "Na5P3O10", "space_group": "C2/c", "share_of_atoms": 0.4, "formation_energy_eV_per_atom": -2.42, "structure_is_from": "the Materials Project"}, {"formula": "NaPO3", "space_group": "P-1", "share_of_atoms": 0.111, "formation_energy_eV_per_atom": -2.407, "structure_is_from": "the Materials Project"}], "energy_above_that_mixture_meV_per_atom": -10}, "notes_on_the_results": {"notes": ["Through its 6 O, Na1 shares edges with 3 Na and 2 P, and corners with 2 Na (Na–O–Na 110 to 148°), 2 Sb and 2 P. Through its 6 O, Na2 shares edges with 2 Na, 2 Sb and 1 P, and corners with 3 Na (Na–O–Na 110 to 148°) and 3 P. Through its 6 O, Na3 shares edges with 3 Na and 2 Sb, and corners with 1 Na (Na–O–Na 112°) and 5 P. Through its 6 O, Sb shares edges with 4 Na, and corners with 2 Na, 2 Sb (Sb–O–Sb 128°) and 4 P. Through its 4 O, P1 shares an edge with 1 Na, and corners with 6 Na and 2 Sb. Through its 4 O, P2 shares edges with 2 Na, and corners with 4 Na and 2 Sb.", "The relaxed crystal is itself among the listed phases, one from the Materials Project, and the Materials Project or the COD lists a sample in its space group.", "No moments survive from a start with parallel spins.", "The band gap is indirect, from a point near k = (0.35, 0.34, 0) to Γ. The least direct gap lies at Γ. Here k is in the reciprocal axes of the conventional cell."]}, "run_times": {"relaxation_and_ground_state": ["The learned potential PET-MAD, first guess at the structure, which DFT may not use (60 atoms): 18 s on 4 vCPUs (AMD EPYC).", "r²SCAN single point, 2 runs (60 atoms): 22 s (12 k-points, spin-polarised) and 30 s (48 k-points) on 16 vCPUs (AMD EPYC).", "r²SCAN single point (60 atoms, 12 k-points): 38 s on 4 vCPUs (AMD EPYC).", "r²SCAN relaxation (60 atoms, 12 k-points, 6 steps): 19 s on 16 vCPUs (AMD EPYC).", "r²SCAN single point with band energies, 2 runs (60 atoms, 12 k-points): 21 s (bands at 14 k-points) and 51 s (bands at 45 k-points) on 16 vCPUs (AMD EPYC).", "r²SCAN+SOC single point with band energies (60 atoms, 12 k-points, bands at 14 k-points): 1.8 min on 16 vCPUs (AMD EPYC).", "Together these used 70 vCPU-minutes."]}}